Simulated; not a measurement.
{"formula": "In3AlAs4", "space_group": "P-43m", "property": "a dopant's or impurity's charge states, levels and formation energy", "of": {"defect": "Na on Al's site"}, "series": ["Guests on Al's site in In3AlAs4 (P-43m)", "Na on Al's site in different crystals"], "results": {"r²SCAN+rVV10": {"method": {"name": "r²SCAN+rVV10 supercell at one k-point, searched from several starting structures in PBEsol, corrected for its size, and set against HSE06's band edges, with the energies of the states that are stable or nearly so from a larger supercell of 96 atoms at four k-points", "program": "VASP 6.6.1 for the supercells and the alignment of the band edges, and our DFT code for the host's permittivities, gap in HSE06 and competing phases, with our own scripts for the search, the relaxations and the size correction", "known_error": "As it's run here, against 16 measured levels of s and p elements on a site (12 in Si or Ge), this method was 0.09 eV off on average, or 7% of the gap (34% at worst), where guessing mid-gap is 31% off. That passed our mark. It gave no value for 2 more. The tests of the method as it's run here weren't blind: the calculation, and our rules for which values count, were refined after results on those cases had been seen, though nothing was fitted to them. Localised holes have come out as much as 0.8 eV too deep, which for Zn in Ga₂O₃ was 108% of the measured depth. Formation energies were checked only for 8 interstitial 3d metals in Si, and were 0.43 eV (16%) from measured ones on average, and mostly too low.", "formation_energies": "They are VASP's, all raised by 0.04 eV, which is our DFT code's difference from it on single points at a charge of −2, each with its own elements. That is because VASP's PAW files here are lighter."}, "values": {"host_band_gap_in_HSE06_eV": 1.04, "stable_charges": [0, -1, -2], "further_charges_may_be_stable": true, "transition_levels": [{"charges": "0/-1", "above_valence_band_eV": null, "below_conduction_band_eV": null}, {"charges": "-1/-2", "rests_on": "the carrier's orbital in the distorted cell without it, which avoids self-interaction", "above_valence_band_eV": 0.61, "below_conduction_band_eV": 0.43, "kind": "hole localised at the defect"}], "formation_energy_with_fermi_level_at_valence_band_top_eV": {"0": 2.53, "-1": 2.64, "-2": 3.24}, "formation_energy_with_fermi_level_in_mid_gap_eV": 2.12, "growth_for_these_energies": {"favours_the_defect": "most", "chemical_potentials_from_elements_at_0_K_eV": {"Na": -0.9, "Al": -1.09}, "in_equilibrium_with": ["the phases into which the crystal would decompose, in its place", "solid NaAs from the Materials Project", "solid AlAs from the Materials Project"]}, "unpaired_electrons": {"0": 2, "-1": 1, "-2": 0}}, "bader_charges": {"method": "Bader's partition of r²SCAN+rVV10's density in our DFT code, on VASP's structures and spins, in units of e. They are usually much smaller than formal charges.", "by_the_cell's_charge": {"0": {"guest": 0.81, "atom_that_it_replaces": 2.08, "nearest_neighbours": [{"element": "As", "count": 4, "mean_charge": -0.83, "in_the_perfect_crystal": -1.15}]}, "−2": {"guest": 0.79, "atom_that_it_replaces": 2.08, "nearest_neighbours": [{"element": "As", "count": 4, "mean_charge": -0.96, "in_the_perfect_crystal": -1.15}]}}}, "second_code": {"method": "Our DFT code repeated the stable states in r²SCAN+rVV10 as single points on VASP's structures and spins, with its own PAW files and its own energies of the elements. It then searched each for a lower electronic state, with the spin free and the atoms held. The structures, the band edges, any change in a larger supercell and any hydrogen-like estimate are taken from the first calculation, so those aren't checked. For a localised carrier only the closed shell at its structure was repeated, since its energy is taken from that.", "levels_above_valence_band": {"(−1/−2)": {"VASP_eV": 0.61, "dft_eV": 0.6, "difference_as_percent_of_the_gap": -0.7}}, "formation_energy_from_the_elements_in_mid_gap": {"VASP_eV": 2.28, "dft_eV": 2.32, "difference_as_percent": 1.6}, "search_by_charge": {"0": "It found no state more than 0.05 eV lower.", "−2": "It found no state more than 0.05 eV lower."}}}, "HSE06": {"method": {"name": "HSE06 supercell at one k-point, with the atoms relaxed from where r²SCAN+rVV10 left them after a search in PBEsol, and corrected for its size, with r²SCAN+rVV10's changes of energy in a larger supercell of 96 atoms at four k-points", "program": "Our DFT code, after the semilocal runs in VASP 6.6.1, with our own scripts for the search, the relaxations and the size correction", "known_error": "As it's run here, against 18 measured levels of s and p elements on a site (13 in Si or Ge), this method was 0.08 eV off on average, or 9% of the gap (36% at worst), and mostly too high, where guessing mid-gap is 32% off. That passed our mark. The tests of the method as it's run here weren't blind: the calculation, and our rules for which values count, were refined after results on those cases had been seen, though nothing was fitted to them. It usually binds a localised hole less deeply than the study in r²SCAN does."}, "values": {"host_band_gap_eV": 1.04, "stable_charges": [0, -1, -2], "further_charges_may_be_stable": true, "transition_levels": [{"charges": "0/-1", "above_valence_band_eV": 0.36, "below_conduction_band_eV": 0.68, "doubt": "Its hole may be widely spread, which in so small a cell makes it too deep"}, {"charges": "-1/-2", "above_valence_band_eV": 0.5, "below_conduction_band_eV": 0.53}]}}, "DD-RSH-CAM": {"method": {"name": "DD-RSH-CAM supercell at one k-point, with the atoms relaxed from where r²SCAN+rVV10 left them after a search in PBEsol, and corrected for its size, with r²SCAN+rVV10's changes of energy in a larger supercell of 96 atoms at four k-points", "program": "Our DFT code, after the semilocal runs in VASP 6.6.1, with our own scripts for the search, the relaxations and the size correction", "known_error": "As it's run here, against 16 measured levels of s and p elements on a site (13 in Si or Ge), this method was 0.10 eV off on average, or 10% of the gap (42% at worst), and mostly too high, where guessing mid-gap is 31% off. That passed our mark. It gave no value for 2 more. The tests of the method as it's run here weren't blind: the calculation, and our rules for which values count, were refined after results on those cases had been seen, though nothing was fitted to them. Localised holes have come out over 1 eV too deep, which for Li in MgO is over 150% of the measured depth."}, "values": {"host_band_gap_eV": 1.15, "stable_charges": [0, -1, -2], "further_charges_may_be_stable": true, "transition_levels": [{"charges": "0/-1", "above_valence_band_eV": 0.39, "below_conduction_band_eV": 0.76, "doubt": "Its hole may be widely spread, which in so small a cell makes it too deep"}, {"charges": "-1/-2", "above_valence_band_eV": 0.55, "below_conduction_band_eV": 0.6}]}}}, "formation_energy_from_the_elements_in_mid_gap": {"about": "The guest comes from its element at 0 K, and any atom that it replaces returns to its own, so no compound limits their chemical potentials. The Fermi level is in the middle of HSE06's gap, and each method has its own lowest charge there. The elements have r²SCAN's structures and magnetic orders in each method, but for weak moments and moves worth under 0.05 eV, and any change that r²SCAN found in a larger supercell is added in each. Unless it's noted otherwise, the r²SCAN and rev-vdW-DF2 values are VASP's, shifted by our DFT code's difference from it on single points in r²SCAN. The HSE06 value comes from the same code and supercells as its levels, with no dispersion forces. The rev-vdW-DF2 value comes from single points in VASP on r²SCAN's structures and spins, at each charge within 0.5 eV of the lowest in r²SCAN. HSE06's and rev-vdW-DF2's formation energies haven't been checked against measurements. The charge in mid-gap is −1 in r²SCAN+rVV10, −2 in HSE06.", "r²SCAN+rVV10": {"program": "VASP, shifted towards our DFT code", "charge": -1, "energy_eV": 2.32}, "HSE06": {"program": "our DFT code", "charge": -2, "energy_eV": 2.68, "by_charge_with_fermi_level_at_valence_band_top_eV": {"0": 2.86, "−1": 3.22, "−2": 3.72}}, "rev-vdW-DF2": {"no_value": "In r²SCAN the state in mid-gap has a localised carrier that this functional isn't expected to hold, so it wasn't run."}, "agreement": {"on_the_sign": "they agree", "spread_eV": 0.36, "spread_as_percent_of_the_mean_size": 14}}, "explaining_quantities": {"about": "These are for the first supercell, and the charges that came out stable, except those whose energy is only an estimate. Each functional relaxes from the last one's structure, and stops once it's predicted to gain under 8 meV more (16 in r²SCAN, after its first step), so distances may be a few hundredths of an Å off its own minimum, or still the last one's. One k-point can split bonds that should be equal, by as much as 6% for a soft centre in a narrow gap, and so a splitting of that size doesn't show a real distortion. A guest's move off its site may be false too. Orbitals are Kohn–Sham ones at the supercell's one k-point, which misses the band edges, and count from that functional's own valence-band top with no correction for the cell's charge, so they aren't transition levels. The nearest atoms needn't all be bonded.", "host_band_edges_on_r²SCAN+rVV10's_structure_with_the_mean_potentials_aligned": {"r²SCAN+rVV10": {"valence_band_top_eV": 0.0, "conduction_band_bottom_eV": 0.74}, "HSE06": {"valence_band_top_eV": -0.17, "conduction_band_bottom_eV": 0.87}}, "host_static_permittivity_in_r²SCAN_principal_values": [13.6, 13.6, 13.6], "r²SCAN+rVV10": {"moments_and_shares": "within VASP's atomic spheres", "nearest_atoms_of_the_replaced_atom_Å": {"As": [2.48, 2.48, 2.48, 2.48]}, "by_charge": {"0": {"nearest_atoms_Å": {"As": [2.78, 2.79, 2.8, 2.8]}, "guest_off_its_site_Å": 0.59, "largest_move_of_a_host_atom_Å": 0.72, "the_cell's_moment_μB": 2, "moment_on_the_guest_μB": 0.02, "highest_filled_orbital": {"eV": -0.31, "percent_on_the_guest": 0}, "lowest_empty_orbital": {"eV": 0.11, "percent_on_the_guest": 2}}, "-1": {"nearest_atoms_Å": {"As": [2.73, 2.74, 2.75, 2.75]}, "guest_off_its_site_Å": 0.54, "largest_move_of_a_host_atom_Å": 0.81, "percent_of_the_trapped_carrier_on_the_guest": 3}, "-2": {"no_atom_moved_in_this_functional": true, "nearest_atoms_Å": {"As": [2.65, 2.66, 2.66, 2.67]}, "guest_off_its_site_Å": 0.04, "largest_move_of_a_host_atom_Å": 0.21, "the_cell's_moment_μB": 0, "highest_filled_orbital": {"eV": -0.09, "percent_on_the_guest": 1}, "lowest_empty_orbital": {"eV": 2.1, "percent_on_the_guest": 0}}}}, "HSE06": {"moments_and_shares": "Hirshfeld's and Voronoi's, in our DFT code", "nearest_atoms_of_the_replaced_atom_Å": {"As": [2.48, 2.48, 2.48, 2.48]}, "by_charge": {"0": {"nearest_atoms_Å": {"As": [2.79, 2.8, 2.81, 2.84]}, "guest_off_its_site_Å": 0.56, "largest_move_of_a_host_atom_Å": 0.7, "the_cell's_moment_μB": 2, "moment_on_the_guest_μB": 0.09, "highest_filled_orbital": {"eV": -0.35, "percent_on_the_guest": 2}, "lowest_empty_orbital": {"eV": 0.5, "percent_on_the_guest": 8}}, "-1": {"nearest_atoms_Å": {"As": [2.73, 2.74, 2.75, 2.78]}, "guest_off_its_site_Å": 0.51, "largest_move_of_a_host_atom_Å": 0.81, "the_cell's_moment_μB": 1, "moment_on_the_guest_μB": 0.05, "highest_filled_orbital": {"eV": -0.22, "percent_on_the_guest": 3}, "lowest_empty_orbital": {"eV": 0.6, "percent_on_the_guest": 8}}, "-2": {"nearest_atoms_Å": {"As": [2.67, 2.67, 2.68, 2.68]}, "guest_off_its_site_Å": 0.03, "largest_move_of_a_host_atom_Å": 0.22, "the_cell's_moment_μB": 0, "highest_filled_orbital": {"eV": -0.14, "percent_on_the_guest": 4}, "lowest_empty_orbital": {"eV": 2.47, "percent_on_the_guest": 0}}}}, "DD-RSH-CAM": {"moments_and_shares": "Hirshfeld's and Voronoi's, in our DFT code", "nearest_atoms_of_the_replaced_atom_Å": {"As": [2.48, 2.48, 2.48, 2.48]}, "by_charge": {"0": {"nearest_atoms_Å": {"As": [2.78, 2.79, 2.8, 2.82]}, "guest_off_its_site_Å": 0.57, "largest_move_of_a_host_atom_Å": 0.7, "the_cell's_moment_μB": 2, "moment_on_the_guest_μB": 0.09, "highest_filled_orbital": {"eV": -0.34, "percent_on_the_guest": 2}, "lowest_empty_orbital": {"eV": 0.52, "percent_on_the_guest": 7}}, "-1": {"nearest_atoms_Å": {"As": [2.72, 2.73, 2.74, 2.76]}, "guest_off_its_site_Å": 0.53, "largest_move_of_a_host_atom_Å": 0.81, "the_cell's_moment_μB": 1, "moment_on_the_guest_μB": 0.05, "highest_filled_orbital": {"eV": -0.21, "percent_on_the_guest": 3}, "lowest_empty_orbital": {"eV": 0.64, "percent_on_the_guest": 8}}, "-2": {"nearest_atoms_Å": {"As": [2.66, 2.66, 2.67, 2.67]}, "guest_off_its_site_Å": 0.03, "largest_move_of_a_host_atom_Å": 0.21, "the_cell's_moment_μB": 0, "highest_filled_orbital": {"eV": -0.13, "percent_on_the_guest": 5}, "lowest_empty_orbital": {"eV": 2.52, "percent_on_the_guest": 0}}}}}, "structure": {"host": {"relaxed_in": "r²SCAN+rVV10", "relaxed_by": "our DFT code", "cell": {"a": 5.973}, "sites": [["In", "3c", 0, 0.5, 0.5], ["Al", "1a", 0, 0, 0], ["As", "4e", 0.2392, 0.2392, 0.2392]], "starting_structure": "an ordered model of a disordered alloy, made by putting other elements into a structure from the Materials Project or the Crystallography Open Database and relaxing it with the learned potential PET-OMat"}, "defect_in_r²SCAN+rVV10": {"supercell_vectors_Å": [[-5.973, -5.973, 5.973], [-5.973, 5.973, 5.973], [-5.973, 0.0, -11.945]], "the_16_nearest_atoms_from_the_guest_by_charge_Å": {"0": [["As", -1.77, 1.24, -1.76], ["As", 1.5, -1.97, -1.28], ["As", -1.29, -1.97, 1.5], ["As", 1.83, 1.09, 1.83], ["In", 0.16, 2.48, -3.0], ["In", -3.01, 2.48, 0.16], ["In", 0.06, 2.44, 3.17], ["In", 3.17, 2.44, 0.06], ["In", 3.09, -0.69, -2.85], ["In", -2.89, -0.69, 3.06], ["In", -2.99, -0.68, -2.99], ["As", 1.5, 3.94, -1.3], ["As", -1.31, 3.94, 1.51], ["In", 3.17, -0.67, 3.17], ["In", 0.17, -3.56, -2.84], ["In", -2.84, -3.57, 0.18]], "-1": [["As", -1.72, 1.12, -1.8], ["As", -1.71, -1.83, 1.11], ["As", 1.63, 1.56, 1.57], ["As", 1.14, -1.8, -1.74], ["In", -0.36, 2.76, 2.76], ["In", 2.83, -0.42, 2.76], ["In", 2.84, 2.77, -0.41], ["In", -3.28, -0.45, 2.61], ["In", -3.27, 2.64, -0.42], ["In", 2.68, -0.45, -3.3], ["In", -0.35, 2.65, -3.34], ["In", -0.36, -3.37, 2.65], ["In", 2.7, -3.36, -0.43], ["As", -1.7, 1.02, 4.18], ["In", -3.23, -0.31, -3.31], ["As", -1.72, 4.2, 1.06]], "-2": [["As", -1.52, -1.59, 1.48], ["As", 1.54, 1.55, 1.51], ["As", 1.5, -1.56, -1.54], ["As", -1.52, 1.52, -1.58], ["In", -3.02, -0.1, 2.94], ["In", 3.0, 0.05, 2.99], ["In", 0.05, 3.01, 2.99], ["In", -3.01, 3.01, -0.11], ["In", 3.01, -0.1, -3.02], ["In", 3.01, 3.02, 0.02], ["In", -3.01, 0.05, -3.06], ["In", -0.05, 3.01, -3.06], ["In", -0.08, -3.07, 3.0], ["In", 3.02, -3.06, -0.12], ["In", -3.03, -3.07, 0.04], ["In", 0.08, -3.06, -3.07]]}}}, "notes": {"on all the methods": ["Charges from 0 to −2 were calculated, in a supercell of 48 atoms whose images lie 10.3 Å apart. There, at one mean-value k-point, away from Γ, VASP relaxed 42 defect structures with PBEsol, and then, with r²SCAN+rVV10, the best at each charge that the defect held. A relaxation stops, often at its first step in the second functional, once it is predicted to gain under 4 meV more in the first or 8 meV in the second (16 after its first step), and that gain is counted. One that runs out of steps may have up to 50 meV left. The size correction (after Kumagai and Oba) uses a static permittivity of 13.6. Of the structures in PBEsol, 28 began from random distortions, at charges of 0, −1 and −2, and one of these came to no usable end. Where PBEsol left other forms near the best there, the lowest few were relaxed in r²SCAN+rVV10 too. Last, four in PBEsol began from the best structure of a nearby charge. That stage found no clearly lower state that is counted.", "No run was made at a positive charge, since the search stops where PBEsol shows no level of the defect's own for more holes, so such a state isn't ruled out.", "Only the nearest neighbours are listed, so longer bonds may be left out.", "Every value leaves out spin–orbit coupling, which in r²SCAN+rVV10 narrows the host's gap by 0.10 eV (14%).", "The host was relaxed with its symmetry kept. On a coarser k-mesh that both codes took, VASP's gap with the supercell's PAW files differs from our DFT code's in HSE06 by −0.013 eV (−1.3%), and in DD-RSH-CAM by −0.074 eV (−6.4%). The conduction-band bottom is set by our DFT code's gap, so depths below it from VASP's cells would change by as much against VASP's own.", "DD-RSH-CAM's share of exact exchange comes from the electronic permittivity in r²SCAN, and wasn't made self-consistent. Fitted to the screening in the random-phase approximation on r²SCAN's bands, its inverse range is 1.17 Å⁻¹.", "The search can still miss a lower structure. In 91 settled defects of a random sample, twelve further random starting structures at each charge that they held lowered the least energy at some Fermi level by over 0.1 eV in 11, in r²SCAN's first supercell. The median of those falls was 0.4 eV (17% of the gap), and the largest 1.9 eV. Counting unstable charges too, 27 of 424 states fell by over 0.1 eV. This record's values include no such further random structures.", "To scale any error here, 0.1 eV is 9.6% of this crystal's gap in HSE06. The tests and other runs of ours that the methods' notes cite mostly used earlier builds of the programs."], "on r²SCAN+rVV10": ["Aligned by the mean electrostatic potential, HSE06's valence-band top lies 0.17 eV below r²SCAN+rVV10's, and its conduction-band bottom 0.13 eV above r²SCAN+rVV10's, whose gap is 0.74 eV with the supercell's settings. Unless it is said below, a deep level stays put while those edges move, so its depth changes by that edge's shift.", "With r²SCAN+rVV10, VASP also relaxed the states that are stable or nearly so in a larger supercell, of 96 atoms whose images lie 14.6 Å apart, and corrected them likewise. That changed their energies by −0.16 eV at 0, +0.02 eV at −1 with the hole trapped and +0.04 eV at −2. In that cell they and the perfect crystal were last relaxed with four k-points in place of one, which by itself changed their energies by up to 0.01 eV, except that a state with a trapped or a widely spread carrier kept one, and takes that change from a state without it. One more state was run in that cell, but at a charge of −1 in a form that isn't r²SCAN+rVV10's stable one, a carrier that was held in the first cell didn't stay localised there by our test, which can be too strict, so its energy is less sure. The results include those changes, while the structures and the relaxation that follows a capture are the first cell's. Any other charge takes the change of the nearest one that was repeated without a trapped carrier. Counting from the valence-band top, the first cell alone gave (0/−1) not settled; (−1/−2) at 0.58 eV.", "The level (0/−1) isn't settled, since if the localised hole comes out too deep, it comes out too near the valence band. The crossing (0/−2) doesn't depend on that, and lies 0.36 eV above the valence-band top. At the level (−1/−2) the hole is localised on a single As (one with 3 In and 1 Na neighbours). Its energy is taken from the orbital that it empties, in the distorted cell with that orbital filled, since r²SCAN would spread it out, and moves with the valence-band top from r²SCAN to HSE06. At a charge of 0 the hole has a wide orbital made of the band's own states, so that hole's energy is counted from the valence-band top, and moves with it from r²SCAN to HSE06. It isn't clear whether one of its orbitals shifts with a band edge from r²SCAN to HSE06, which leaves its donor level unsettled.", "At a charge of −2, it has 4 As at 2.66 Å, where Al had 4 As at 2.47 Å. At a charge of 0, with two unpaired electrons and 56% of the atoms' spin on two As, it has 4 As at 2.79 Å, where Al had 4 As at 2.47 Å, and lies 0.6 Å off the site, and one As atom has moved 0.7 Å away from the defect's site. At a charge of −1 the defect has the localised hole. 53% of its orbital is on one As. The As's 3 bonds to In, of 2.56 Å, lengthen by 0.05 Å, and its bond to Na, of 2.66 Å, lengthens by 0.09 Å. The As moves 0.47 Å relative to those neighbours.", "These energies put the crystal 8 meV per atom above its competing phases of other formulas, which is within the functional's error, so it is taken as level with them, which narrows the chemical potentials' range or fixes them.", "The following capture's numbers are only for information, and aren't settled, since the carrier is loosely trapped, and in an earlier test in GaN such a one's emission came out 0.8 eV too low, or 23% of its gap. At a charge of −1 the defect can capture an electron from the conduction-band bottom, which frees 0.43 eV. The atoms then move, by 7.3 amu^½ Å in mass-weighted distance, and give 0.24 eV to phonons, so the emission peaks at 0.19 eV. By the forces that set off that motion, the phonons' mean energy is 14 meV, and so the Huang–Rhys factor is 17. That makes the band 0.14 eV wide at half its height in the cold, and 0.26 eV at 300 K. The two states' parabolas cross 0.04 eV up, which is the classical barrier to capture without light. Any error in HSE06's gap passes into these energies.", "These numbers aren't settled, and are only for information. Counted from the valence-band top, the runs put the level (0/−1) at 0.11 eV.", "In GaN, two holes that spread as far over their neighbours as this one still came out about 0.2 eV too deep, or 6% of its gap, in the larger supercell. The charge −1 is stable by only 0.25 eV, which is within this method's error, so it may not be stable at all.", "The chemical potentials rest on energies at 0 K in r²SCAN+rVV10, by our DFT code, of the elements, the host and any competing phases, each relaxed within its symmetry and searched for lower magnetic states in small cells. Those phases were picked from lists of known and predicted crystals by earlier calculations and learned potentials' estimates, so one may have been missed. Unmeasured cells that seem to be only the host with a little of the guest weren't counted.", "The formation energy depends only on the difference between the two chemical potentials, and other pairs may give the same."], "on HSE06": ["Our DFT code then relaxed the perfect cell and four of the defect's structures in HSE06, on the same lattice but without dispersion forces. The perfect cell's atoms hardly moved. The valence-band top and the gap of 1.04 eV are HSE06's by our DFT code for the crystal's own cell, whose atoms were relaxed likewise, but on a k-mesh and with its symmetry kept. That hardly changed the gap.", "A carrier that is widely spread in r²SCAN isn't shown to be localised in the hybrid. In so small a cell such a hole's exchange with itself and the size correction tend to make its level too deep, and it may really be shallow.", "At each structure's end our DFT code searched for a lower electronic state, with the net spin free. The atoms were held in that search, so it can miss a state that is lower only once they have moved. For the states that count it found none more than 0.03 eV lower.", "With r²SCAN+rVV10, VASP also relaxed the states that are stable or nearly so in a larger supercell, of 96 atoms whose images lie 14.6 Å apart, and corrected them likewise. That changed their energies by −0.16 eV at 0, +0.02 eV at −1 and +0.04 eV at −2. In that cell they and the perfect crystal were last relaxed with four k-points in place of one, which by itself changed their energies by up to 0.01 eV, except that a state with a trapped or a widely spread carrier kept one, and takes that change from a state without it. One more state was run in that cell, but at a charge of −1 in a form that isn't r²SCAN+rVV10's stable one, a carrier that was held in the first cell didn't stay localised there by our test, which can be too strict, so its energy is less sure. HSE06 wasn't run in that cell, and its energies at those charges are given the same changes. Any other charge takes the change of the nearest one that was repeated without a trapped carrier. Where its own hole is spread and not trapped, that state takes the change of the one without it.", "As the Fermi level rises through the gap, the defect's charge goes from 0 to −1, then −2. (0/−1) lies 0.36 eV above the valence-band top and 0.68 eV below the conduction-band bottom. (−1/−2) lies 0.50 eV above the valence-band top and 0.53 eV below the conduction-band bottom. No positive state was found to be stable in the gap.", "Counting from the valence-band top, the study from r²SCAN+rVV10's energies, in the same gap, has (0/−1) unsettled at 0.11 eV; (−1/−2) at 0.61 eV. That study's energy at a charge of −1 isn't plain r²SCAN's, whose self-interaction tends to spread a carrier. The trapped hole's energy is taken from its orbital, as calculated in the same structure without that carrier.", "At a charge of −2, it has 4 As at 2.67 Å, where Al had 4 As at 2.47 Å. At a charge of −1, with one unpaired electron and 59% of the atoms' spin on one As, it has 4 As at 2.73 to 2.78 Å, where Al had 4 As at 2.47 Å, and lies 0.5 Å off the site, and one As atom has moved 0.8 Å away from the defect's site. At a charge of 0, with two unpaired electrons and 58% of the atoms' spin on two As, it has 4 As at 2.79 to 2.84 Å, where Al had 4 As at 2.47 Å, and lies 0.6 Å off the site, and 2 As atoms have moved 0.5 to 0.7 Å away from the defect's site.", "The defect's own relaxation in HSE06 gained 0.02 eV at 0, 0.01 eV at −1 and 0.01 eV at −2. With self-interaction taken out, the study in r²SCAN traps a hole 0.61 eV from the valence-band top, at a charge of −1. Methods can differ by half an eV or more on such a carrier, even on one structure.", "At a charge of −1 the defect can capture an electron from the conduction-band bottom, which frees 0.53 eV. The atoms then move, by 7.1 amu^½ Å in mass-weighted distance, and give 0.26 eV to phonons, so the emission peaks at 0.27 eV. By the forces that set off that motion, the phonons' mean energy is 15 meV, and so the Huang–Rhys factor is 17. That makes the band 0.15 eV wide at half its height in the cold, and 0.28 eV at 300 K. The two states' parabolas cross 0.07 eV up, which is the classical barrier to capture without light. Any error in HSE06's gap passes into these energies. Stiff modes rule the phonons' mean energy, so the Huang–Rhys factor is a lower bound. By these energies so much of what the capture frees goes to phonons that it would hardly give light, so its peak and width are only for information. This hybrid's light, as it's calculated here, wasn't checked against measurement. In r²SCAN+rVV10 a carrier at a charge of −1 didn't stay localised in the larger supercell. The hybrid wasn't run there, so the first cell's small size may be what holds its own, and this capture's numbers are less sure. This capture's relaxation rests on one k-point in the first supercell, and has no usable check on more. ", "The charge −1 is stable by only 0.07 eV, which is within this method's error, so it may not be stable at all.", "The search can miss holes that are trapped on separate anions, and the hybrid was given a further start for them only where its notes say so, on one choice of atoms. So a state with several holes may lie lower than any here, by some tenths of an eV or more, which would move or add levels on the valence band's side."], "on DD-RSH-CAM": ["Our DFT code then relaxed the perfect cell and four of the defect's structures in DD-RSH-CAM, on the same lattice but without dispersion forces. The perfect cell's atoms hardly moved. The valence-band top and the gap of 1.15 eV are DD-RSH-CAM's by our DFT code for the crystal's own cell, whose atoms were relaxed likewise, but on a k-mesh and with its symmetry kept. That hardly changed the gap. DD-RSH-CAM's share of exact exchange falls from 100% at short range to 9% at long range, which is the inverse of the crystal's electronic permittivity, and is half way between at 0.4 Å.", "A carrier that is widely spread in r²SCAN isn't shown to be localised in the hybrid. In so small a cell such a hole's exchange with itself and the size correction tend to make its level too deep, and it may really be shallow.", "At each structure's end our DFT code searched for a lower electronic state, with the net spin free. The atoms were held in that search, so it can miss a state that is lower only once they have moved. For the states that count it found none more than 0.03 eV lower.", "With r²SCAN+rVV10, VASP also relaxed the states that are stable or nearly so in a larger supercell, of 96 atoms whose images lie 14.6 Å apart, and corrected them likewise. That changed their energies by −0.16 eV at 0, +0.02 eV at −1 and +0.04 eV at −2. In that cell they and the perfect crystal were last relaxed with four k-points in place of one, which by itself changed their energies by up to 0.01 eV, except that a state with a trapped or a widely spread carrier kept one, and takes that change from a state without it. One more state was run in that cell, but at a charge of −1 in a form that isn't r²SCAN+rVV10's stable one, a carrier that was held in the first cell didn't stay localised there by our test, which can be too strict, so its energy is less sure. DD-RSH-CAM wasn't run in that cell, and its energies at those charges are given the same changes. Any other charge takes the change of the nearest one that was repeated without a trapped carrier. Where its own hole is spread and not trapped, that state takes the change of the one without it.", "As the Fermi level rises through the gap, the defect's charge goes from 0 to −1, then −2. (0/−1) lies 0.39 eV above the valence-band top and 0.76 eV below the conduction-band bottom. (−1/−2) lies 0.55 eV above the valence-band top and 0.60 eV below the conduction-band bottom. No positive state was found to be stable in the gap.", "Counting from the valence-band top, the study from r²SCAN+rVV10's energies, in HSE06's gap of 1.0 eV, has (0/−1) unsettled at 0.11 eV; (−1/−2) at 0.61 eV. That puts (−1/−2) 0.43 eV below HSE06's conduction-band bottom. That study's energy at a charge of −1 isn't plain r²SCAN's, whose self-interaction tends to spread a carrier. The trapped hole's energy is taken from its orbital, as calculated in the same structure without that carrier.", "At a charge of −2, it has 4 As at 2.66 Å, where Al had 4 As at 2.47 Å. At a charge of −1, with one unpaired electron and 57% of the atoms' spin on one As, it has 4 As at 2.72 to 2.76 Å, where Al had 4 As at 2.47 Å, and lies 0.5 Å off the site, and one As atom has moved 0.8 Å away from the defect's site. At a charge of 0, with two unpaired electrons and 56% of the atoms' spin on two As, it has 4 As at 2.78 to 2.82 Å, where Al had 4 As at 2.47 Å, and lies 0.6 Å off the site, and one As atom has moved 0.7 Å away from the defect's site.", "The defect's own relaxation in DD-RSH-CAM gained 0.01 eV at 0, 0.01 eV at −1 and 0.01 eV at −2. With self-interaction taken out, the study in r²SCAN traps a hole 0.61 eV from the valence-band top, at a charge of −1. Methods can differ by half an eV or more on such a carrier, even on one structure.", "At a charge of −1 the defect can capture an electron from the conduction-band bottom, which frees 0.60 eV. The atoms then move, by 7.2 amu^½ Å in mass-weighted distance, and give 0.24 eV to phonons, so the emission peaks at 0.36 eV. By the forces that set off that motion, the phonons' mean energy is 15 meV, and so the Huang–Rhys factor is 15. That makes the band 0.14 eV wide at half its height in the cold, and 0.26 eV at 300 K. The two states' parabolas cross 0.14 eV up, which is the classical barrier to capture without light. Any error in DD-RSH-CAM's gap passes into these energies. Stiff modes rule the phonons' mean energy, so the Huang–Rhys factor is a lower bound. This hybrid's light, as it's calculated here, wasn't checked against measurement. In r²SCAN+rVV10 a carrier at a charge of −1 didn't stay localised in the larger supercell. The hybrid wasn't run there, so the first cell's small size may be what holds its own, and this capture's numbers are less sure. This capture's relaxation rests on one k-point in the first supercell, and has no usable check on more. ", "The charge −1 is stable by only 0.08 eV, which is within this method's error, so it may not be stable at all.", "The search can miss holes that are trapped on separate anions, and the hybrid was given a further start for them only where its notes say so, on one choice of atoms. So a state with several holes may lie lower than any here, by some tenths of an eV or more, which would move or add levels on the valence band's side."]}, "run_times": ["HSE06 single point, with a search for lower states, in our DFT code, 2 runs (48 atoms): 59 to 203 s each on 8 vCPUs (AMD EPYC, Intel Xeon).", "HSE06 relaxation, with a search for lower states, in our DFT code, 5 runs (48 atoms): 183 to 889 s each on 8 vCPUs (AMD EPYC, Intel Xeon).", "HSE06 band edges of the host in our DFT code (8 atoms): 7 s on 16 vCPUs (AMD EPYC).", "HSE06 relaxation of the host's own cell in our DFT code (8 atoms): 22 s on 8 vCPUs (Intel Xeon).", "HSE06 band edges of the host in our DFT code (8 atoms): 18 s on 8 vCPUs (AMD EPYC).", "DD-RSH-CAM single point, with a search for lower states, in our DFT code, 2 runs (48 atoms): 178 to 281 s each on 8 vCPUs (AMD EPYC, Intel Xeon).", "DD-RSH-CAM relaxation, with a search for lower states, in our DFT code, 5 runs (48 atoms): 147 to 621 s each on 8 vCPUs (AMD EPYC, Intel Xeon).", "DD-RSH-CAM band edges of the host in our DFT code (8 atoms): 8 s on 16 vCPUs (AMD EPYC).", "DD-RSH-CAM relaxation of the host's own cell in our DFT code (8 atoms): 57 s on 8 vCPUs (Intel Xeon).", "DD-RSH-CAM band edges of the host in our DFT code (8 atoms): 63 s on 8 vCPUs (Intel Xeon).", "HSE06 single point of a reference in our DFT code, 2 runs (1 atoms): 11 to 14 s each on 8 vCPUs (AMD EPYC).", "r²SCAN+rVV10 single point, with a search for lower states, in our DFT code, 4 runs (48 atoms): 35 to 111 s each on 8 vCPUs (AMD EPYC, Intel Xeon).", "r²SCAN+rVV10 single point of a reference in our DFT code, 2 runs (1 atoms): 3 to 4 s each on 8 vCPUs (AMD EPYC)."]}